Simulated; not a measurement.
{"material": "amorphous B₂Sr₂O₅ on GaN", "family": "amorphous insulators on GaN and silicon carbide", "design": {"channel": "GaN", "host": "Sr", "guest": "B", "share": 0.5, "nitrogen": 0}, "what": "one periodic stack of amorphous B₂Sr₂O₅ and GaN(0001), with two interfaces", "formula": "Ga120Sr26B26H18N120O74", "method": "Quenched from the melt with the learned potential PET-MAD, and partly relaxed in r²SCAN with the channel's inner planes held. The barriers use this stack's line-up, HSE06 edges for the channel, and dielectric-dependent PBE0 edges for the vibrating glass. The channel is two mirrored halves, whose backs are capped with hydrogen and face each other across a gap.", "check_against_measurements": {"summary": "Barriers for holes were compared with 18 photoemission values from three groups, mostly of simple oxides on GaN. A change of insulator within one group's values was 0.63 eV off, against 1.03 eV for predicting no change, but among the metal oxides alone it was hardly better than predicting no change. Barriers for electrons failed the same check (1.6 eV off, no better than no change), and oxynitrides, the interface's own dipole and the other properties are unchecked.", "properties": {"barrier for holes": {"bar": "missed, with an error in a change of 0.63 eV, where 0.5 was allowed and predicting no change gives 1.03", "least_change_taken_as_resolved": "0.65 eV"}}, "failed": {"barrier for electrons": "an error in a change of 1.63 eV, against a bar of 0.50 and 1.60 for predicting no change"}}, "known_limit": "Against 12 measured cases on GaN and SiC, ten of this method's conduction edges were within about 0.8 eV, as often high as low. MgO's was about 3 eV too low, and that of an oxide of Al and Ti 1.5 eV too high. So a change in the barrier for electrons between insulators was no better than predicting none.", "caveats": ["By our own rule, a cell is partly crystallised if its cations' strongest Bragg peak is over half a perfect crystal's. Glassy ones have 0.15 to 0.4 of it, and some lie between.", "The hybrid's gaps of these glasses can miss those of real films by about 2 eV either way. Silica's is 9.9 eV against a measured 8.9 (Afanas'ev and Stesmans, 2000), and MgO's barriers on GaN are 2.3 eV for holes and 0.1 for electrons, against a measured 1.2 and 2.8 (Supardan and colleagues, 2019)."], "quench_ps": 13.8, "partly_crystallised": false, "strongest_bragg_peak_of_the_cations": 0.188, "barriers_ev": {"electrons": 2.566, "holes": 1.011}, "r2scan_gap_at_one_k_point_ev": 1.912, "largest_force_left_ev_angstrom": 0.108, "structure_from_learned_potential": {"lattice_angstrom": [[9.567, 5.524, 0.0], [-9.567, 5.524, 0.0], [0.0, 0.0, 50.349]], "sites_fractional": [["Ga", 0.0062, 0.504, 0.5571], ["Ga", 0.1689, 0.8344, 0.5487], ["Ga", 0.9984, 0.9972, 0.5599], ["Ga", 0.1668, 0.3338, 0.5584], ["Ga", 0.3348, 0.6669, 0.5552], ["Ga", 0.3375, 0.1644, 0.5571], ["Ga", 0.5044, 0.5022, 0.5552], ["Ga", 0.6628, 0.8259, 0.5581], ["Ga", 0.5029, 0.001, 0.5559], ["Ga", 0.6725, 0.337, 0.5613], ["Ga", 0.8362, 0.6701, 0.5555], ["Ga", 0.8422, 0.1724, 0.5579], ["N", 0.1687, 0.6681, 0.5426], ["N", 0.3364, 0.0003, 0.5428], ["N", 0.1672, 0.1641, 0.5466], ["N", 0.3332, 0.498, 0.5444], ["N", 0.5017, 0.8341, 0.5442], ["N", 0.5039, 0.3327, 0.5452], ["N", 0.6706, 0.6681, 0.543], ["N", 0.8319, 0.9976, 0.5463], ["N", 0.6721, 0.17, 0.5458], ["N", 0.8378, 0.5023, 0.5455], ["N", 0.0037, 0.8379, 0.5434], ["N", 0.0049, 0.3385, 0.5439], ["Ga", 0.1664, 0.6647, 0.504], ["Ga", 0.3356, 0.002, 0.5041], ["Ga", 0.1663, 0.1661, 0.5067], ["Ga", 0.3327, 0.4986, 0.5056], ["Ga", 0.5009, 0.8337, 0.5055], ["Ga", 0.5016, 0.3333, 0.5062], ["Ga", 0.6669, 0.6673, 0.505], ["Ga", 0.8328, 0.9996, 0.5067], ["Ga", 0.6686, 0.1686, 0.5065], ["Ga", 0.8333, 0.4992, 0.5063], ["Ga", 0.9985, 0.8343, 0.5045], ["Ga", 0.0007, 0.3338, 0.5056], ["N", 0.0, 0.5, 0.493], ["N", 0.1667, 0.8333, 0.493], ["N", 0.0, 0.0, 0.493], ["N", 0.1667, 0.3333, 0.493], ["N", 0.3333, 0.6667, 0.493], ["N", 0.3333, 0.1667, 0.493], ["N", 0.5, 0.5, 0.493], ["N", 0.6667, 0.8333, 0.493], ["N", 0.5, 0.0, 0.493], ["N", 0.6667, 0.3333, 0.493], ["N", 0.8333, 0.6667, 0.493], ["N", 0.8333, 0.1667, 0.493], ["Ga", 0.0, 0.5, 0.4541], ["Ga", 0.1667, 0.8333, 0.4541], ["Ga", 0.0, 0.0, 0.4541], ["Ga", 0.1667, 0.3333, 0.4541], ["Ga", 0.3333, 0.6667, 0.4541], ["Ga", 0.3333, 0.1667, 0.4541], ["Ga", 0.5, 0.5, 0.4541], ["Ga", 0.6667, 0.8333, 0.4541], ["Ga", 0.5, 0.0, 0.4541], ["Ga", 0.6667, 0.3333, 0.4541], ["Ga", 0.8333, 0.6667, 0.4541], ["Ga", 0.8333, 0.1667, 0.4541], ["N", 0.1667, 0.6667, 0.4414], ["N", 0.3333, 1.0, 0.4414], ["N", 0.1667, 0.1667, 0.4414], ["N", 0.3333, 0.5, 0.4414], ["N", 0.5, 0.8333, 0.4414], ["N", 0.5, 0.3333, 0.4414], ["N", 0.6667, 0.6667, 0.4414], ["N", 0.8333, 1.0, 0.4414], ["N", 0.6667, 0.1667, 0.4414], ["N", 0.8333, 0.5, 0.4414], ["N", 0.0, 0.8333, 0.4414], ["N", 1.0, 0.3333, 0.4414], ["Ga", 0.1667, 0.6667, 0.4025], ["Ga", 0.3333, 1.0, 0.4025], ["Ga", 0.1667, 0.1667, 0.4025], ["Ga", 0.3333, 0.5, 0.4025], ["Ga", 0.5, 0.8333, 0.4025], ["Ga", 0.5, 0.3333, 0.4025], ["Ga", 0.6667, 0.6667, 0.4025], ["Ga", 0.8333, 1.0, 0.4025], ["Ga", 0.6667, 0.1667, 0.4025], ["Ga", 0.8333, 0.5, 0.4025], ["Ga", 0.0, 0.8333, 0.4025], ["Ga", 1.0, 0.3333, 0.4025], ["N", 0.0, 0.5, 0.3898], ["N", 0.1667, 0.8333, 0.3898], ["N", 0.0, 0.0, 0.3898], ["N", 0.1667, 0.3333, 0.3898], ["N", 0.3333, 0.6667, 0.3898], ["N", 0.3333, 0.1667, 0.3898], ["N", 0.5, 0.5, 0.3898], ["N", 0.6667, 0.8333, 0.3898], ["N", 0.5, 0.0, 0.3898], ["N", 0.6667, 0.3333, 0.3898], ["N", 0.8333, 0.6667, 0.3898], ["N", 0.8333, 0.1667, 0.3898], ["Ga", 0.0, 0.5, 0.3509], ["Ga", 0.1667, 0.8333, 0.3509], ["Ga", 0.0, 0.0, 0.3509], ["Ga", 0.1667, 0.3333, 0.3509], ["Ga", 0.3333, 0.6667, 0.3509], ["Ga", 0.3333, 0.1667, 0.3509], ["Ga", 0.5, 0.5, 0.3509], ["Ga", 0.6667, 0.8333, 0.3509], ["Ga", 0.5, 0.0, 0.3509], ["Ga", 0.6667, 0.3333, 0.3509], ["Ga", 0.8333, 0.6667, 0.3509], ["Ga", 0.8333, 0.1667, 0.3509], ["N", 0.1667, 0.6667, 0.3382], ["N", 0.3333, 1.0, 0.3382], ["N", 0.1667, 0.1667, 0.3382], ["N", 0.3333, 0.5, 0.3382], ["N", 0.5, 0.8333, 0.3382], ["N", 0.5, 0.3333, 0.3382], ["N", 0.6667, 0.6667, 0.3382], ["N", 0.8333, 1.0, 0.3382], ["N", 0.6667, 0.1667, 0.3382], ["N", 0.8333, 0.5, 0.3382], ["N", 0.0, 0.8333, 0.3382], ["N", 1.0, 0.3333, 0.3382], ["H", 0.3333, 1.0, 0.318], ["H", 0.1667, 0.1667, 0.318], ["H", 0.3333, 0.5, 0.318], ["H", 0.5, 0.8333, 0.318], ["H", 0.6667, 0.6667, 0.318], ["H", 0.6667, 0.1667, 0.318], ["H", 0.8333, 0.5, 0.318], ["H", 0.0, 0.8333, 0.318], ["H", 1.0, 0.3333, 0.318], ["Ga", 0.9994, 0.4992, 0.9958], ["Ga", 0.1684, 0.8348, 0.002], ["Ga", 0.0019, 0.9997, 0.9979], ["Ga", 0.1648, 0.3326, 0.996], ["Ga", 0.3341, 0.6642, 0.0007], ["Ga", 0.3322, 0.1672, 0.0011], ["Ga", 0.4974, 0.5038, 0.9996], ["Ga", 0.6697, 0.8348, 0.0072], ["Ga", 0.499, 0.0013, 0.002], ["Ga", 0.6678, 0.3262, 0.0003], ["Ga", 0.8317, 0.6636, 0.9973], ["Ga", 0.8286, 0.1646, 0.002], ["N", 0.1671, 0.6652, 0.0117], ["N", 0.3338, 0.0022, 0.015], ["N", 0.1661, 0.1681, 0.012], ["N", 0.3295, 0.4965, 0.0129], ["N", 0.5009, 0.8342, 0.0131], ["N", 0.5025, 0.3371, 0.011], ["N", 0.6666, 0.6657, 0.0128], ["N", 0.8363, 0.0009, 0.0136], ["N", 0.663, 0.1626, 0.0151], ["N", 0.833, 0.4977, 0.0116], ["N", 0.9976, 0.8304, 0.0121], ["N", 0.9989, 0.3331, 0.0112], ["Ga", 0.1657, 0.6655, 0.051], ["Ga", 0.3331, 0.0005, 0.0527], ["Ga", 0.1663, 0.1675, 0.0507], ["Ga", 0.3319, 0.4983, 0.0513], ["Ga", 0.4985, 0.8334, 0.0525], ["Ga", 0.5007, 0.3338, 0.051], ["Ga", 0.6672, 0.6644, 0.0521], ["Ga", 0.8361, 0.0021, 0.0525], ["Ga", 0.6663, 0.1666, 0.0527], ["Ga", 0.8344, 0.5, 0.0505], ["Ga", 0.9991, 0.833, 0.0509], ["Ga", 0.0015, 0.335, 0.0504], ["N", 0.0, 0.5, 0.0643], ["N", 0.1667, 0.8333, 0.0643], ["N", 0.0, 0.0, 0.0643], ["N", 0.1667, 0.3333, 0.0643], ["N", 0.3333, 0.6667, 0.0643], ["N", 0.3333, 0.1667, 0.0643], ["N", 0.5, 0.5, 0.0643], ["N", 0.6667, 0.8333, 0.0643], ["N", 0.5, 0.0, 0.0643], ["N", 0.6667, 0.3333, 0.0643], ["N", 0.8333, 0.6667, 0.0643], ["N", 0.8333, 0.1667, 0.0643], ["Ga", 0.0, 0.5, 0.1032], ["Ga", 0.1667, 0.8333, 0.1032], ["Ga", 0.0, 0.0, 0.1032], ["Ga", 0.1667, 0.3333, 0.1032], ["Ga", 0.3333, 0.6667, 0.1032], ["Ga", 0.3333, 0.1667, 0.1032], ["Ga", 0.5, 0.5, 0.1032], ["Ga", 0.6667, 0.8333, 0.1032], ["Ga", 0.5, 0.0, 0.1032], ["Ga", 0.6667, 0.3333, 0.1032], ["Ga", 0.8333, 0.6667, 0.1032], ["Ga", 0.8333, 0.1667, 0.1032], ["N", 0.1667, 0.6667, 0.1159], ["N", 0.3333, 1.0, 0.1159], ["N", 0.1667, 0.1667, 0.1159], ["N", 0.3333, 0.5, 0.1159], ["N", 0.5, 0.8333, 0.1159], ["N", 0.5, 0.3333, 0.1159], ["N", 0.6667, 0.6667, 0.1159], ["N", 0.8333, 1.0, 0.1159], ["N", 0.6667, 0.1667, 0.1159], ["N", 0.8333, 0.5, 0.1159], ["N", 0.0, 0.8333, 0.1159], ["N", 1.0, 0.3333, 0.1159], ["Ga", 0.1667, 0.6667, 0.1547], ["Ga", 0.3333, 1.0, 0.1547], ["Ga", 0.1667, 0.1667, 0.1547], ["Ga", 0.3333, 0.5, 0.1547], ["Ga", 0.5, 0.8333, 0.1547], ["Ga", 0.5, 0.3333, 0.1547], ["Ga", 0.6667, 0.6667, 0.1547], ["Ga", 0.8333, 1.0, 0.1547], ["Ga", 0.6667, 0.1667, 0.1547], ["Ga", 0.8333, 0.5, 0.1547], ["Ga", 0.0, 0.8333, 0.1547], ["Ga", 1.0, 0.3333, 0.1547], ["N", 0.0, 0.5, 0.1675], ["N", 0.1667, 0.8333, 0.1675], ["N", 0.0, 0.0, 0.1675], ["N", 0.1667, 0.3333, 0.1675], ["N", 0.3333, 0.6667, 0.1675], ["N", 0.3333, 0.1667, 0.1675], ["N", 0.5, 0.5, 0.1675], ["N", 0.6667, 0.8333, 0.1675], ["N", 0.5, 0.0, 0.1675], ["N", 0.6667, 0.3333, 0.1675], ["N", 0.8333, 0.6667, 0.1675], ["N", 0.8333, 0.1667, 0.1675], ["Ga", 0.0, 0.5, 0.2063], ["Ga", 0.1667, 0.8333, 0.2063], ["Ga", 0.0, 0.0, 0.2063], ["Ga", 0.1667, 0.3333, 0.2063], ["Ga", 0.3333, 0.6667, 0.2063], ["Ga", 0.3333, 0.1667, 0.2063], ["Ga", 0.5, 0.5, 0.2063], ["Ga", 0.6667, 0.8333, 0.2063], ["Ga", 0.5, 0.0, 0.2063], ["Ga", 0.6667, 0.3333, 0.2063], ["Ga", 0.8333, 0.6667, 0.2063], ["Ga", 0.8333, 0.1667, 0.2063], ["N", 0.1667, 0.6667, 0.219], ["N", 0.3333, 1.0, 0.219], ["N", 0.1667, 0.1667, 0.219], ["N", 0.3333, 0.5, 0.219], ["N", 0.5, 0.8333, 0.219], ["N", 0.5, 0.3333, 0.219], ["N", 0.6667, 0.6667, 0.219], ["N", 0.8333, 1.0, 0.219], ["N", 0.6667, 0.1667, 0.219], ["N", 0.8333, 0.5, 0.219], ["N", 0.0, 0.8333, 0.219], ["N", 1.0, 0.3333, 0.219], ["H", 0.3333, 1.0, 0.2393], ["H", 0.1667, 0.1667, 0.2393], ["H", 0.3333, 0.5, 0.2393], ["H", 0.5, 0.8333, 0.2393], ["H", 0.6667, 0.6667, 0.2393], ["H", 0.6667, 0.1667, 0.2393], ["H", 0.8333, 0.5, 0.2393], ["H", 0.0, 0.8333, 0.2393], ["H", 1.0, 0.3333, 0.2393], ["Sr", 0.0764, 0.9441, 0.7259], ["O", 0.6621, 0.347, 0.8706], ["B", 0.2489, 0.9272, 0.8995], ["O", 0.1432, 0.2653, 0.6891], ["B", 0.551, 0.6434, 0.6053], ["O", 0.7707, 0.9548, 0.6859], ["O", 0.3052, 0.6623, 0.5909], ["B", 0.3706, 0.6347, 0.7057], ["O", 0.1492, 0.9761, 0.8968], ["O", 0.5185, 0.6286, 0.6316], ["O", 0.9734, 0.9585, 0.5961], ["O", 0.2657, 0.8947, 0.7215], ["Sr", 0.7982, 0.4682, 0.9365], ["B", 0.4457, 0.6186, 0.9517], ["Sr", 0.4841, 0.3452, 0.6237], ["Sr", 0.1634, 0.6593, 0.741], ["B", 0.2195, 0.1987, 0.6793], ["O", 0.3143, 0.3336, 0.7231], ["B", 0.1564, 0.6774, 0.6511], ["O", 0.411, 0.4545, 0.8078], ["O", 0.5702, 0.9758, 0.6726], ["O", 0.2544, 0.8116, 0.6526], ["Sr", 0.5202, 0.3208, 0.733], ["O", 0.0505, 0.5432, 0.5934], ["O", 0.3742, 0.6757, 0.9647], ["Sr", 0.4773, 0.9037, 0.9222], ["O", 0.3258, 0.2678, 0.6622], ["Sr", 0.9134, 0.5002, 0.8541], ["O", 0.7739, 0.1253, 0.967], ["O", 0.6101, 0.7735, 0.5931], ["O", 0.9871, 0.9988, 0.9628], ["Sr", 0.8727, 0.5583, 0.6245], ["B", 0.2948, 0.7881, 0.8404], ["Sr", 0.2962, 0.477, 0.6571], ["Sr", 0.4502, 0.3588, 0.8504], ["O", 0.3604, 0.1374, 0.5926], ["O", 0.7996, 0.5671, 0.8919], ["O", 0.2369, 0.5715, 0.696], ["B", 0.6905, 0.9722, 0.6668], ["O", 0.4577, 0.6434, 0.9252], ["B", 0.5256, 0.4571, 0.7962], ["O", 0.9114, 0.9174, 0.9039], ["O", 0.5311, 0.2155, 0.82], ["B", 0.4666, 0.7392, 0.8666], ["O", 0.0731, 0.422, 0.8723], ["O", 0.1992, 0.6006, 0.6317], ["O", 0.0314, 0.047, 0.8659], ["O", 0.3153, 0.0808, 0.7519], ["O", 0.3324, 0.7209, 0.8592], ["O", 0.1699, 0.7859, 0.7833], ["Sr", 0.4673, 0.8319, 0.6286], ["Sr", 0.3067, 0.0378, 0.8013], ["O", 0.1613, 0.0601, 0.6847], ["B", 0.7113, 0.1877, 0.9525], ["O", 0.7183, 0.4884, 0.7], ["O", 0.5155, 0.5221, 0.5912], ["O", 0.6737, 0.2785, 0.9649], ["B", 0.1468, 0.1513, 0.8529], ["B", 0.4342, 0.0819, 0.6051], ["O", 0.1713, 0.3388, 0.96], ["O", 0.6729, 0.4746, 0.6542], ["O", 0.2275, 0.1376, 0.8353], ["O", 0.6286, 0.4578, 0.813], ["B", 0.1819, 0.5975, 0.6045], ["B", 0.1799, 0.6904, 0.7979], ["Sr", 0.0127, 0.8297, 0.9382], ["O", 0.4577, 0.9985, 0.9656], ["Sr", 0.7034, 0.6974, 0.6734], ["B", 0.67, 0.4465, 0.8875], ["O", 0.384, 0.0197, 0.894], ["B", 0.716, 0.4247, 0.6749], ["O", 0.4816, 0.0016, 0.5923], ["B", 0.3371, 0.0078, 0.9644], ["B", 0.3604, 0.0185, 0.7339], ["O", 0.1434, 0.325, 0.5948], ["B", 0.0275, 0.9756, 0.8887], ["Sr", 0.987, 0.4026, 0.692], ["O", 0.181, 0.291, 0.8594], ["O", 0.7831, 0.3643, 0.8186], ["Sr", 0.9684, 0.0412, 0.6485], ["O", 0.8878, 0.2043, 0.5934], ["O", 0.857, 0.7061, 0.591], ["O", 0.0077, 0.2746, 0.6345], ["O", 0.7555, 0.3288, 0.6716], ["O", 0.396, 0.6818, 0.7321], ["O", 0.8795, 0.7253, 0.7116], ["O", 0.4895, 0.5331, 0.9632], ["B", 0.8531, 0.5918, 0.7124], ["O", 0.6891, 0.3515, 0.597], ["O", 0.8885, 0.8016, 0.6335], ["Sr", 0.1801, 0.5423, 0.9293], ["O", 0.1678, 0.6896, 0.8272], ["Sr", 0.3489, 0.3205, 0.9325], ["O", 0.9312, 0.5413, 0.7225], ["O", 0.1468, 0.3166, 0.9058], ["O", 0.5621, 0.8594, 0.8787], ["O", 0.4964, 0.0868, 0.7245], ["Sr", 0.6636, 0.7038, 0.8968], ["Sr", 0.3251, 0.4784, 0.762], ["O", 0.536, 0.4557, 0.7695], ["O", 0.0037, 0.5089, 0.9597], ["Sr", 0.5763, 0.9142, 0.7174], ["O", 0.0292, 0.5991, 0.6612], ["O", 0.2056, 0.5894, 0.7883], ["O", 0.2043, 0.7991, 0.9106], ["O", 0.1045, 0.3432, 0.7316], ["O", 0.2108, 0.8854, 0.9662], ["O", 0.4689, 0.1108, 0.6309], ["Sr", 0.2531, 0.5086, 0.8323], ["B", 0.9046, 0.8246, 0.607], ["Sr", 0.7288, 0.1975, 0.6294], ["Sr", 0.3702, 0.0239, 0.6753], ["B", 0.1879, 0.3167, 0.7163], ["B", 0.0152, 0.2709, 0.6076], ["O", 0.4791, 0.6251, 0.8617], ["O", 0.481, 0.6626, 0.6895], ["Sr", 0.9489, 0.1416, 0.9344], ["Sr", 0.5622, 0.0953, 0.86], ["B", 0.1257, 0.3409, 0.8804], ["O", 0.816, 0.6526, 0.9618], ["B", 0.653, 0.3406, 0.8164], ["O", 0.3429, 0.136, 0.964], ["O", 0.5529, 0.4358, 0.8996], ["O", 0.7271, 0.9813, 0.6406], ["O", 0.3713, 0.9191, 0.8332], ["O", 0.7071, 0.1718, 0.926]]}, "structure_after_r2scan": {"lattice_angstrom": [[9.567, 5.524, 0.0], [-9.567, 5.524, 0.0], [0.0, 0.0, 50.349]], "sites_fractional": [["Ga", 0.0038, 0.5037, 0.5574], ["Ga", 0.1678, 0.8341, 0.5493], ["Ga", 0.9963, 0.9961, 0.5601], ["Ga", 0.1646, 0.3333, 0.5587], ["Ga", 0.3325, 0.6662, 0.5558], ["Ga", 0.3353, 0.1639, 0.5572], ["Ga", 0.5027, 0.5016, 0.5555], ["Ga", 0.6602, 0.8248, 0.5585], ["Ga", 0.5011, 0.0006, 0.5565], ["Ga", 0.67, 0.3363, 0.5614], ["Ga", 0.8348, 0.6697, 0.5558], ["Ga", 0.8404, 0.1716, 0.558], ["N", 0.167, 0.6674, 0.5427], ["N", 0.3353, 0.0001, 0.5429], ["N", 0.165, 0.1637, 0.5466], ["N", 0.3317, 0.4979, 0.5445], ["N", 0.4994, 0.8336, 0.5445], ["N", 0.5018, 0.3322, 0.5452], ["N", 0.669, 0.6676, 0.5431], ["N", 0.83, 0.9966, 0.5464], ["N", 0.6704, 0.1692, 0.5459], ["N", 0.8358, 0.5017, 0.5455], ["N", 0.0025, 0.8375, 0.5435], ["N", 0.0031, 0.3382, 0.544], ["Ga", 0.1663, 0.6647, 0.5043], ["Ga", 0.3355, 0.0019, 0.5044], ["Ga", 0.166, 0.1662, 0.5069], ["Ga", 0.3324, 0.4987, 0.5058], ["Ga", 0.5006, 0.8337, 0.5058], ["Ga", 0.5014, 0.3334, 0.5064], ["Ga", 0.6667, 0.6673, 0.5052], ["Ga", 0.8324, 0.9994, 0.5069], ["Ga", 0.6683, 0.1684, 0.5068], ["Ga", 0.833, 0.4992, 0.5065], ["Ga", 0.9984, 0.8344, 0.5048], ["Ga", 0.0006, 0.3339, 0.5058], ["N", 0.0, 0.5, 0.493], ["N", 0.1667, 0.8333, 0.493], ["N", 0.0, 0.0, 0.493], ["N", 0.1667, 0.3333, 0.493], ["N", 0.3333, 0.6667, 0.493], ["N", 0.3333, 0.1667, 0.493], ["N", 0.5, 0.5, 0.493], ["N", 0.6667, 0.8333, 0.493], ["N", 0.5, 0.0, 0.493], ["N", 0.6667, 0.3333, 0.493], ["N", 0.8333, 0.6667, 0.493], ["N", 0.8333, 0.1667, 0.493], ["Ga", 0.0, 0.5, 0.4541], ["Ga", 0.1667, 0.8333, 0.4541], ["Ga", 0.0, 0.0, 0.4541], ["Ga", 0.1667, 0.3333, 0.4541], ["Ga", 0.3333, 0.6667, 0.4541], ["Ga", 0.3333, 0.1667, 0.4541], ["Ga", 0.5, 0.5, 0.4541], ["Ga", 0.6667, 0.8333, 0.4541], ["Ga", 0.5, 0.0, 0.4541], ["Ga", 0.6667, 0.3333, 0.4541], ["Ga", 0.8333, 0.6667, 0.4541], ["Ga", 0.8333, 0.1667, 0.4541], ["N", 0.1667, 0.6667, 0.4414], ["N", 0.3333, 1.0, 0.4414], ["N", 0.1667, 0.1667, 0.4414], ["N", 0.3333, 0.5, 0.4414], ["N", 0.5, 0.8333, 0.4414], ["N", 0.5, 0.3333, 0.4414], ["N", 0.6667, 0.6667, 0.4414], ["N", 0.8333, 1.0, 0.4414], ["N", 0.6667, 0.1667, 0.4414], ["N", 0.8333, 0.5, 0.4414], ["N", 0.0, 0.8333, 0.4414], ["N", 1.0, 0.3333, 0.4414], ["Ga", 0.1667, 0.6667, 0.4025], ["Ga", 0.3333, 1.0, 0.4025], ["Ga", 0.1667, 0.1667, 0.4025], ["Ga", 0.3333, 0.5, 0.4025], ["Ga", 0.5, 0.8333, 0.4025], ["Ga", 0.5, 0.3333, 0.4025], ["Ga", 0.6667, 0.6667, 0.4025], ["Ga", 0.8333, 1.0, 0.4025], ["Ga", 0.6667, 0.1667, 0.4025], ["Ga", 0.8333, 0.5, 0.4025], ["Ga", 0.0, 0.8333, 0.4025], ["Ga", 1.0, 0.3333, 0.4025], ["N", 0.0, 0.5, 0.3898], ["N", 0.1667, 0.8333, 0.3898], ["N", 0.0, 0.0, 0.3898], ["N", 0.1667, 0.3333, 0.3898], ["N", 0.3333, 0.6667, 0.3898], ["N", 0.3333, 0.1667, 0.3898], ["N", 0.5, 0.5, 0.3898], ["N", 0.6667, 0.8333, 0.3898], ["N", 0.5, 0.0, 0.3898], ["N", 0.6667, 0.3333, 0.3898], ["N", 0.8333, 0.6667, 0.3898], ["N", 0.8333, 0.1667, 0.3898], ["Ga", 0.0, 0.5, 0.3509], ["Ga", 0.1667, 0.8333, 0.3509], ["Ga", 0.0, 0.0, 0.3509], ["Ga", 0.1667, 0.3333, 0.3509], ["Ga", 0.3333, 0.6667, 0.3509], ["Ga", 0.3333, 0.1667, 0.3509], ["Ga", 0.5, 0.5, 0.3509], ["Ga", 0.6667, 0.8333, 0.3509], ["Ga", 0.5, 0.0, 0.3509], ["Ga", 0.6667, 0.3333, 0.3509], ["Ga", 0.8333, 0.6667, 0.3509], ["Ga", 0.8333, 0.1667, 0.3509], ["N", 0.1667, 0.6667, 0.3382], ["N", 0.3333, 1.0, 0.3382], ["N", 0.1667, 0.1667, 0.3382], ["N", 0.3333, 0.5, 0.3382], ["N", 0.5, 0.8333, 0.3382], ["N", 0.5, 0.3333, 0.3382], ["N", 0.6667, 0.6667, 0.3382], ["N", 0.8333, 1.0, 0.3382], ["N", 0.6667, 0.1667, 0.3382], ["N", 0.8333, 0.5, 0.3382], ["N", 0.0, 0.8333, 0.3382], ["N", 1.0, 0.3333, 0.3382], ["H", 0.3333, 1.0, 0.318], ["H", 0.1667, 0.1667, 0.318], ["H", 0.3333, 0.5, 0.318], ["H", 0.5, 0.8333, 0.318], ["H", 0.6667, 0.6667, 0.318], ["H", 0.6667, 0.1667, 0.318], ["H", 0.8333, 0.5, 0.318], ["H", 0.0, 0.8333, 0.318], ["H", 1.0, 0.3333, 0.318], ["Ga", 0.9985, 0.4989, 0.996], ["Ga", 0.1664, 0.8326, 0.0021], ["Ga", 0.0007, 0.0007, 0.9981], ["Ga", 0.165, 0.3325, 0.996], ["Ga", 0.3366, 0.6632, 0.0001], ["Ga", 0.3313, 0.1659, 0.0004], ["Ga", 0.4972, 0.5004, 0.0003], ["Ga", 0.6689, 0.8345, 0.0065], ["Ga", 0.4981, 0.0011, 0.001], ["Ga", 0.6678, 0.3288, 0.0012], ["Ga", 0.8335, 0.6663, 0.997], ["Ga", 0.8282, 0.1654, 0.0023], ["N", 0.1687, 0.6644, 0.0115], ["N", 0.3333, 0.0014, 0.0145], ["N", 0.1667, 0.1683, 0.0118], ["N", 0.3298, 0.4956, 0.0131], ["N", 0.5004, 0.8347, 0.0127], ["N", 0.5006, 0.3339, 0.0116], ["N", 0.6668, 0.6659, 0.0126], ["N", 0.8348, 0.0011, 0.0136], ["N", 0.6613, 0.1622, 0.0149], ["N", 0.8336, 0.4999, 0.0118], ["N", 0.9981, 0.8321, 0.0123], ["N", 0.9991, 0.3332, 0.0114], ["Ga", 0.166, 0.6652, 0.0508], ["Ga", 0.3332, 0.0007, 0.0523], ["Ga", 0.1666, 0.1677, 0.0506], ["Ga", 0.3317, 0.4981, 0.0513], ["Ga", 0.4984, 0.8336, 0.0522], ["Ga", 0.4999, 0.333, 0.0511], ["Ga", 0.6674, 0.6647, 0.0518], ["Ga", 0.8357, 0.0018, 0.0523], ["Ga", 0.6658, 0.1662, 0.0526], ["Ga", 0.8347, 0.5007, 0.0505], ["Ga", 0.9991, 0.8332, 0.0509], ["Ga", 0.0016, 0.335, 0.0504], ["N", 0.0, 0.5, 0.0643], ["N", 0.1667, 0.8333, 0.0643], ["N", 0.0, 0.0, 0.0643], ["N", 0.1667, 0.3333, 0.0643], ["N", 0.3333, 0.6667, 0.0643], ["N", 0.3333, 0.1667, 0.0643], ["N", 0.5, 0.5, 0.0643], ["N", 0.6667, 0.8333, 0.0643], ["N", 0.5, 0.0, 0.0643], ["N", 0.6667, 0.3333, 0.0643], ["N", 0.8333, 0.6667, 0.0643], ["N", 0.8333, 0.1667, 0.0643], ["Ga", 0.0, 0.5, 0.1032], ["Ga", 0.1667, 0.8333, 0.1032], ["Ga", 0.0, 0.0, 0.1032], ["Ga", 0.1667, 0.3333, 0.1032], ["Ga", 0.3333, 0.6667, 0.1032], ["Ga", 0.3333, 0.1667, 0.1032], ["Ga", 0.5, 0.5, 0.1032], ["Ga", 0.6667, 0.8333, 0.1032], ["Ga", 0.5, 0.0, 0.1032], ["Ga", 0.6667, 0.3333, 0.1032], ["Ga", 0.8333, 0.6667, 0.1032], ["Ga", 0.8333, 0.1667, 0.1032], ["N", 0.1667, 0.6667, 0.1159], ["N", 0.3333, 1.0, 0.1159], ["N", 0.1667, 0.1667, 0.1159], ["N", 0.3333, 0.5, 0.1159], ["N", 0.5, 0.8333, 0.1159], ["N", 0.5, 0.3333, 0.1159], ["N", 0.6667, 0.6667, 0.1159], ["N", 0.8333, 1.0, 0.1159], ["N", 0.6667, 0.1667, 0.1159], ["N", 0.8333, 0.5, 0.1159], ["N", 0.0, 0.8333, 0.1159], ["N", 1.0, 0.3333, 0.1159], ["Ga", 0.1667, 0.6667, 0.1547], ["Ga", 0.3333, 1.0, 0.1547], ["Ga", 0.1667, 0.1667, 0.1547], ["Ga", 0.3333, 0.5, 0.1547], ["Ga", 0.5, 0.8333, 0.1547], ["Ga", 0.5, 0.3333, 0.1547], ["Ga", 0.6667, 0.6667, 0.1547], ["Ga", 0.8333, 1.0, 0.1547], ["Ga", 0.6667, 0.1667, 0.1547], ["Ga", 0.8333, 0.5, 0.1547], ["Ga", 0.0, 0.8333, 0.1547], ["Ga", 1.0, 0.3333, 0.1547], ["N", 0.0, 0.5, 0.1675], ["N", 0.1667, 0.8333, 0.1675], ["N", 0.0, 0.0, 0.1675], ["N", 0.1667, 0.3333, 0.1675], ["N", 0.3333, 0.6667, 0.1675], ["N", 0.3333, 0.1667, 0.1675], ["N", 0.5, 0.5, 0.1675], ["N", 0.6667, 0.8333, 0.1675], ["N", 0.5, 0.0, 0.1675], ["N", 0.6667, 0.3333, 0.1675], ["N", 0.8333, 0.6667, 0.1675], ["N", 0.8333, 0.1667, 0.1675], ["Ga", 0.0, 0.5, 0.2063], ["Ga", 0.1667, 0.8333, 0.2063], ["Ga", 0.0, 0.0, 0.2063], ["Ga", 0.1667, 0.3333, 0.2063], ["Ga", 0.3333, 0.6667, 0.2063], ["Ga", 0.3333, 0.1667, 0.2063], ["Ga", 0.5, 0.5, 0.2063], ["Ga", 0.6667, 0.8333, 0.2063], ["Ga", 0.5, 0.0, 0.2063], ["Ga", 0.6667, 0.3333, 0.2063], ["Ga", 0.8333, 0.6667, 0.2063], ["Ga", 0.8333, 0.1667, 0.2063], ["N", 0.1667, 0.6667, 0.219], ["N", 0.3333, 1.0, 0.219], ["N", 0.1667, 0.1667, 0.219], ["N", 0.3333, 0.5, 0.219], ["N", 0.5, 0.8333, 0.219], ["N", 0.5, 0.3333, 0.219], ["N", 0.6667, 0.6667, 0.219], ["N", 0.8333, 1.0, 0.219], ["N", 0.6667, 0.1667, 0.219], ["N", 0.8333, 0.5, 0.219], ["N", 0.0, 0.8333, 0.219], ["N", 1.0, 0.3333, 0.219], ["H", 0.3333, 1.0, 0.2393], ["H", 0.1667, 0.1667, 0.2393], ["H", 0.3333, 0.5, 0.2393], ["H", 0.5, 0.8333, 0.2393], ["H", 0.6667, 0.6667, 0.2393], ["H", 0.6667, 0.1667, 0.2393], ["H", 0.8333, 0.5, 0.2393], ["H", 0.0, 0.8333, 0.2393], ["H", 1.0, 0.3333, 0.2393], ["Sr", 0.0513, 0.9208, 0.7246], ["O", 0.6639, 0.3402, 0.8691], ["B", 0.2542, 0.0121, 0.8957], ["O", 0.1373, 0.2739, 0.6916], ["B", 0.5426, 0.6401, 0.6054], ["O", 0.762, 0.9583, 0.6868], ["O", 0.2987, 0.6612, 0.5914], ["B", 0.3593, 0.6418, 0.7051], ["O", 0.1469, 0.0522, 0.8973], ["O", 0.5058, 0.6246, 0.6314], ["O", 0.9694, 0.9573, 0.5962], ["O", 0.2469, 0.8838, 0.721], ["Sr", 0.7979, 0.4768, 0.9354], ["B", 0.4386, 0.5912, 0.9517], ["Sr", 0.4708, 0.3414, 0.6248], ["Sr", 0.1507, 0.6466, 0.7418], ["B", 0.2059, 0.2013, 0.6811], ["O", 0.3038, 0.3357, 0.7262], ["B", 0.1472, 0.6822, 0.6509], ["O", 0.4207, 0.4576, 0.8116], ["O", 0.5646, 0.9836, 0.6729], ["O", 0.2442, 0.817, 0.6516], ["Sr", 0.5038, 0.313, 0.7352], ["O", 0.0436, 0.5433, 0.5936], ["O", 0.3814, 0.6628, 0.9646], ["Sr", 0.4872, 0.0005, 0.9151], ["O", 0.3123, 0.268, 0.6637], ["Sr", 0.9027, 0.4952, 0.8498], ["O", 0.7743, 0.1355, 0.9672], ["O", 0.6034, 0.7706, 0.5932], ["O", 0.9814, 0.0048, 0.9632], ["Sr", 0.8593, 0.5536, 0.6254], ["B", 0.2884, 0.794, 0.8408], ["Sr", 0.2843, 0.4776, 0.6578], ["Sr", 0.4272, 0.31, 0.8518], ["O", 0.3533, 0.1356, 0.5927], ["O", 0.798, 0.5654, 0.8894], ["O", 0.2258, 0.5795, 0.6953], ["B", 0.6823, 0.9746, 0.6675], ["O", 0.4305, 0.5872, 0.9248], ["B", 0.5287, 0.4574, 0.7982], ["O", 0.8973, 0.9276, 0.9029], ["O", 0.5054, 0.207, 0.8152], ["B", 0.4613, 0.7726, 0.8688], ["O", 0.0631, 0.4226, 0.8685], ["O", 0.1907, 0.6031, 0.632], ["O", 0.9999, 0.0548, 0.863], ["O", 0.2898, 0.0675, 0.7516], ["O", 0.3199, 0.741, 0.8631], ["O", 0.1504, 0.7725, 0.7838], ["Sr", 0.4578, 0.8291, 0.6299], ["Sr", 0.2774, 0.0214, 0.7999], ["O", 0.1434, 0.0615, 0.6858], ["B", 0.7202, 0.2069, 0.9534], ["O", 0.6984, 0.4689, 0.701], ["O", 0.511, 0.519, 0.5915], ["O", 0.6732, 0.2893, 0.9656], ["B", 0.123, 0.1531, 0.8502], ["B", 0.428, 0.0818, 0.6055], ["O", 0.17, 0.3388, 0.9599], ["O", 0.6582, 0.4754, 0.6551], ["O", 0.1925, 0.126, 0.8322], ["O", 0.6372, 0.4529, 0.8131], ["B", 0.1747, 0.598, 0.6048], ["B", 0.1747, 0.6881, 0.799], ["Sr", 0.0178, 0.8524, 0.9364], ["O", 0.4514, 0.9951, 0.9645], ["Sr", 0.6863, 0.699, 0.6724], ["B", 0.6696, 0.4432, 0.8849], ["O", 0.3791, 0.1039, 0.8845], ["B", 0.7021, 0.4208, 0.6747], ["O", 0.4785, 0.0029, 0.5928], ["B", 0.3279, 0.9999, 0.9639], ["B", 0.3385, 0.0079, 0.7338], ["O", 0.1397, 0.3248, 0.5949], ["B", 0.0091, 0.0054, 0.8876], ["Sr", 0.9774, 0.4079, 0.6922], ["O", 0.1775, 0.2938, 0.8589], ["O", 0.754, 0.3181, 0.8187], ["Sr", 0.9597, 0.0385, 0.6488], ["O", 0.8835, 0.2031, 0.5936], ["O", 0.8547, 0.7048, 0.5912], ["O", 0.0038, 0.2727, 0.6346], ["O", 0.7521, 0.3345, 0.6693], ["O", 0.387, 0.6814, 0.7318], ["O", 0.8447, 0.7128, 0.7104], ["O", 0.4899, 0.5136, 0.9639], ["B", 0.8307, 0.5841, 0.7121], ["O", 0.6812, 0.3481, 0.5972], ["O", 0.8777, 0.8003, 0.6335], ["Sr", 0.1808, 0.5341, 0.9312], ["O", 0.1626, 0.6922, 0.8282], ["Sr", 0.341, 0.3161, 0.9282], ["O", 0.921, 0.5485, 0.7222], ["O", 0.1276, 0.3208, 0.9043], ["O", 0.5529, 0.8962, 0.8804], ["O", 0.4758, 0.0794, 0.7248], ["Sr", 0.6497, 0.6969, 0.8965], ["Sr", 0.3297, 0.4879, 0.7641], ["O", 0.5336, 0.458, 0.7714], ["O", 0.999, 0.5038, 0.96], ["Sr", 0.5652, 0.9154, 0.7178], ["O", 0.0206, 0.6049, 0.6612], ["O", 0.2116, 0.5936, 0.7904], ["O", 0.2308, 0.8978, 0.9095], ["O", 0.1052, 0.367, 0.7331], ["O", 0.2028, 0.8767, 0.9662], ["O", 0.4601, 0.1106, 0.6313], ["Sr", 0.2738, 0.5274, 0.8349], ["B", 0.8987, 0.823, 0.6071], ["Sr", 0.7194, 0.1919, 0.6292], ["Sr", 0.3574, 0.0243, 0.6758], ["B", 0.1821, 0.3276, 0.7186], ["B", 0.0111, 0.2697, 0.6078], ["O", 0.4869, 0.6692, 0.8623], ["O", 0.4692, 0.6753, 0.6881], ["Sr", 0.9462, 0.1498, 0.9347], ["Sr", 0.5908, 0.107, 0.8488], ["B", 0.1134, 0.3435, 0.8785], ["O", 0.8289, 0.6654, 0.9614], ["B", 0.6374, 0.3247, 0.8142], ["O", 0.3328, 0.1281, 0.9631], ["O", 0.5512, 0.4341, 0.8963], ["O", 0.7169, 0.9764, 0.6411], ["O", 0.3747, 0.9157, 0.8298], ["O", 0.7241, 0.2044, 0.9266]]}, "definitions": "The barrier for holes is the channel's valence edge less the insulator's, and that for electrons is the insulator's conduction edge less the channel's. By our own rule, the glass's valence edge passes over one filled level for every 20 anions, which in oxides usually puts it 0.2 to 0.7 eV under the highest, and with nitrogen can put it further. Its conduction edge passes over up to as many empty levels that are spread over fewer than ten atoms.", "run_times": ["r²SCAN and HSE06 on the channel's crystal (4 atoms): 11 s on 16 vCPUs (Intel Xeon).", "melt, quench and vibrations of the glass with PET-MAD, 6 runs (117 atoms): 2,378 to 2,568 s each on 4 vCPUs (AMD EPYC).", "r²SCAN relaxation of the glass in the DFT code, 6 runs (117 atoms): 240 to 799 s each on 16 vCPUs (AMD EPYC, Intel Xeon).", "levels of the glass in the DFT code, once with HSE06 and twice with dielectric-dependent PBE0, 6 runs (117 atoms): 255 to 711 s each on 16 vCPUs (AMD EPYC, Intel Xeon).", "melt and quench of the insulator on the channel with PET-MAD, 10 runs (294 atoms): 847 to 1,697 s each on 16 vCPUs (AMD EPYC, Intel Xeon).", "r²SCAN relaxation of the stack in the DFT code, 10 runs (384 atoms): 709 to 1,377 s each on 16 vCPUs (Intel Xeon)."]}